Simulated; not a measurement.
{"formula": "V2Te3", "space_group": "C2/m", "property": "magnetic ground state among collinear orders", "method": {"name": "r²SCAN+rVV10", "program": "dft", "known_error": "On insulators without a U in our tests, it told rightly whether a magnet has a net moment or is an antiferromagnet in 124 of 135, missed measured ordered moments by 0.4 μB on average, and gave an order to 9 of 22 that really have none. Its competing phases and elements may have used one too. Put on one zero, their energies agreed within 0.13 meV per atom in nine of ten, but about one magnetic run in fifty ended in another state."}, "notes": ["The moments are spins alone, and a site's is that within a sphere whose radius is about 0.4 of its atom's shortest bond.", "A label such as V1 counts that element's sites, in the structure's order.", "The values with spin–orbit coupling rest on a further run, with no atom moved and the spins started along c. All the others leave it out.", "Without a U, the gap in r²SCAN+rVV10 of a compound with moments on an open d shell can be several times too narrow."], "caution": "Some of these results are doubtful; see the notes after them.", "values": {"magnetic_order": "antiferromagnetic", "kind_of_order_is_decided_in_this_method": true, "net_moment_μB_per_formula_unit": 0.0, "site_moments_μB": {"V1": [1.65, -1.65], "V2": [1.64, -1.64], "Te1": [0.1, -0.1], "Te2": [0.14, -0.14]}, "with_spin_orbit": {"sizes_of_spin_moments_μB": {"V": 1.65}}, "without_it_on_the_same_k_points": {"sizes_of_spin_moments_μB": {"V": 1.64}}, "list_of_orders": [{"order": "the ground state's order (spins opposed in all of the V1–V1 pairs at 2.69 Å, all of the V2–V2 pairs at 2.88 Å, none of the V1–V2 pairs at 3.27 Å and all of the V2–V2 pairs at 6.61 Å)", "energy_meV_per_magnetic_atom": -152}, {"order": "spins opposed in all of the V1–V1 pairs at 2.69 Å, all of the V2–V2 pairs at 2.88 Å, none of the V1–V2 pairs at 3.27 Å and none of the V2–V2 pairs at 6.61 Å", "energy_meV_per_magnetic_atom": -151}, {"order": "spins opposed in none of the V1–V1 pairs at 2.69 Å, half of the V2–V2 pairs at 2.88 Å, half of the V1–V2 pairs at 3.27 Å and all of the V2–V2 pairs at 6.61 Å", "energy_meV_per_magnetic_atom": -127}, {"order": "parallel spins (2.0 μB on V)", "energy_meV_per_magnetic_atom": 0}]}, "structure": {"cell": {"a": 14.426, "b": 3.519, "c": 12.244, "beta": 123.84}, "sites": [["V", "4i", 0.0769, 0, 0.1306], ["V", "4i", 0.2657, 0, 0.602], ["Te", "4i", 0.0756, 0, 0.3548], ["Te", "4i", 0.3029, 0, 0.2911], ["Te", "4i", 0.3973, 0, 0.0261]], "relaxed_in": "r²SCAN+rVV10", "starting_structure": "a calculated one from the Open Quantum Materials Database"}, "ground_state": {"method": "r²SCAN+rVV10", "program": "dft", "energy_above_hull_meV_per_atom": 145}, "notes_on_the_results": {"notes": ["By their coarse meshes of k-points, the list's energies can be several meV off.", "Another structure of this formula, one built by analogy in space group P-1, lies 140 meV per atom below the crystal.", "Spins are opposed in all of the V1–V1 pairs at 2.69 Å and in all of the V2–V2 pairs at 2.88 Å. The spins form (001) layers 2.1 to 2.7 Å apart, two up and two down.", "This is the lowest state found from 35 collinear starts. The list's distances and energies, per V, are from rougher runs with fewer k-points, on one structure close to the final one. With the two compared states relaxed and with the full k-points, this state lies 48 meV per V below the state that parallel spins led to. Some spins of a parallel start turned over by themselves, so there is no relaxed parallel state to compare with. The list leaves out further states, from −91 up. In the list, the state at 0 is a metal."]}}